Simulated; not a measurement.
{"formula": "Zr2Co3Ge4", "space_group": "Cmce", "property": "magnetic ground state among collinear orders", "method": {"name": "r²SCAN", "program": "dft", "known_error": "On metals of V to Ni other than oxides and halides in our tests, it told rightly whether a magnet has a net moment or is an antiferromagnet in 82 of 96, made strong magnets' net moments 14% too large on average, and gave moments to 13 of 22 that have no magnetic order. Its competing phases and elements may have used any of our builds. Put on one zero, their energies agreed within 0.13 meV per atom in nine of ten, but about one magnetic run in fifty ended in another state."}, "notes": ["The moments are spins alone, and a site's is that within a sphere whose radius is about 0.4 of its atom's shortest bond.", "A label such as Co2 counts that element's sites, in the structure's order.", "r²SCAN puts the magnetic metals Cr, Fe and Co too low in energy beside many of their compounds, so one that has been made can seem unstable, most of all where that element is among its competing phases.", "Plain r²SCAN's moments in the antiferromagnetic metals that we tested were about right where the measured ones are large, but 1 to 2 μB too high where those are about 2 μB or less. Plain r²SCAN also gives moments, small or large, to many metals that have no magnetic order."], "caution": "Some of these results are doubtful; see the notes after them.", "structure": {"cell": {"a": 5.373, "b": 13.891, "c": 6.985}, "sites": [["Zr", "8f", 0, 0.1098, 0.4057], ["Co", "4a", 0, 0, 0], ["Co", "8e", 0.25, 0.2738, 0.25], ["Ge", "8e", 0.25, 0.4438, 0.25], ["Ge", "8f", 0, 0.1827, 0.0288]], "relaxed_in": "r²SCAN", "starting_structure": "a calculated one from the Alexandria database"}, "values": {"magnetic_order": "antiferromagnetic", "kind_of_order_is_decided_in_this_method": true, "net_moment_μB_per_formula_unit": 0.0, "site_moments_μB": {"Co2": [0.74, -0.74]}, "list_of_orders": [{"order": "the ground state's order (spins opposed in all of the Co2–Co2 pairs at 2.68 Å, all at 3.55 Å, all at 6.95 Å and none at 6.97 Å)", "energy_meV_per_magnetic_atom": -3.0}, {"order": "spins opposed in half of the Co2–Co2 pairs at 2.68 Å, all at 3.55 Å, half at 6.95 Å and none at 6.97 Å (0.4 μB on only 2/3 of the Co)", "energy_meV_per_magnetic_atom": -1.4}, {"order": "spins opposed in all of the Co1–Co1 pairs at 6.97 Å and none at 7.44 Å (0.3 μB on only 1/6 of the Co)", "energy_meV_per_magnetic_atom": -0.7}, {"order": "no moments", "energy_meV_per_magnetic_atom": 0}]}, "ground_state": {"method": "r²SCAN", "program": "dft", "energy_above_hull_meV_per_atom": 20}, "notes_on_the_results": {"notes": ["By their coarse meshes of k-points, the list's energies can be several meV off.", "Spins are opposed in all of the Co2–Co2 pairs at 2.69 Å and in all at 3.55 Å. The spins form alternating (111) layers, 2.0 Å apart. DFT often gives a metal weak moments that the real one lacks, so this one's may not be real.", "This is the lowest state found from 17 collinear starts. The list's distances and energies, per magnetic atom, are from rougher runs with fewer k-points, on the structure relaxed from parallel spins. With the two compared states relaxed and with the full k-points, this state lies 6.2 meV per magnetic atom below the state without moments. The list leaves out further states, from −0.7 up. The atoms that count as magnetic here are 2/3 of the Co."]}}